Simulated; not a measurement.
{"formula": "ZnAl2O4", "space_group": "Fd-3m", "property": "the electronic and static permittivities, Born charges and optical vibrations at Γ", "method": {"name": "the dielectric response, starting from the crystal as relaxed in PBE", "program": "our DFT code", "run_in": "PBE", "as_run": ["Our DFT code calculated the response to a field and the vibrations at Γ by perturbation theory in PBE, for the relaxed crystal."], "by_quantity": ["birefringence: PBE, of the electrons alone, at long wavelengths; in size", "refractive index: PBE, of the electrons alone, at long wavelengths"], "in_general": "Perturbation theory gives the electronic permittivity and, except in most magnets, the Born charges. Where it can't take the ground state's functional, another stands in. Harmonic vibrations give the ions' part. Against measurements, r²SCAN's electronic permittivity was typically 5% off (HSE06's 2%), at worst 31% high or 66% low, and the top frequency 3%. Across 120 crystals, r²SCAN's static permittivity was typically 4% off below 20, and 21% above. Our DFT code gives the electrons' response and force constants. A repeat uses VASP. Our own scripts take slopes where runs give only forces or Berry phases, impose symmetry and sum rules, find the modes, and apply Gonze and Lee's formulas."}, "notes": ["Our DFT code calculated the response to a field and the vibrations at Γ by perturbation theory in PBE, for the relaxed crystal."], "values": {"electronic_permittivity": 3.48, "static_permittivity": 9.5, "refractive_index": 1.865, "birefringence": 0, "lowest_optical_vibration_at_Γ_in_cm⁻¹": 184, "highest_vibration_at_Γ_without_the_longitudinal_shift_in_cm⁻¹": 737, "highest_vibration_at_Γ_with_the_longitudinal_shift_in_cm⁻¹": 787}, "structure": {"origin_choice": 2, "cell": {"a": 8.172}, "sites": [["Zn", "8a", 0.125, 0.125, 0.125], ["Al", "16d", 0.5, 0.5, 0.5], ["O", "32e", 0.2643, 0.2643, 0.2643]], "relaxed_in": "PBE", "starting_structure": "a measured one from the Crystallography Open Database"}, "notes_on_the_results": {"notes": ["Electronic permittivity ε∞, with the ions held: 3.48. Well below the gap and above the vibrations, the mean gives a refractive index of 1.865.", "Born charges in e, as means over directions: Zn +2.12, Al +2.92, O −1.99 (principal values −2.27, −1.86 and −1.86).", "Static permittivity, with the ions free and the cell held: 9.49. Of the 6.01 that the ions add to the mean, 3.85 comes from the vibration at 453 cm⁻¹ (kinetic energy 61% Al and 36% O), 0.95 from that at 208 cm⁻¹ (56% Zn, 22% Al and 22% O) and 0.63 from that at 622 cm⁻¹ (53% O and 47% Al). The polar vibrations' mean frequency, weighted by what each adds and taken over inverse squares, is 368 cm⁻¹.", "Optical vibrations at Γ, without the longitudinal shift, in cm⁻¹: 184 (×3), 208* (×3), 245 (×3), 339 (×3), 372 (×2), 398 (×2), 441 (×3), 453* (×3), 475 (×3), 520* (×3), 572 (×2), 622* (×3), 623 (×3), 639, 727, 737. Those marked * are infrared-active. The lowest one's kinetic energy is 95% Zn, and the highest one's 100% O. With the field that a long polar wave brings, the highest frequency in any direction is 787 cm⁻¹, and that vibration's kinetic energy is 56% O and 43% Al."]}, "run_times": {"this_calculation": ["Our DFT code, PBE DFPT Γ-point phonons, permittivity and Born charges with their ground state (14 atoms, 4×4×4 k-mesh, 4×4×4 k-mesh for the field's response in a reduced basis): 48 s on 4 vCPUs (Intel Xeon)."]}}